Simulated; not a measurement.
{"formula": "Sr4Al6O12Te", "space_group": "I-43m", "property": "refractive index and optical absorption", "method": {"name": "r²SCAN by independent particles, moved to HSE06's gap, without excitons, local fields, phonons or spin–orbit coupling", "program": "dft", "known_error": "In our tests on 54 crystals with direct gaps over 1.2 eV, it missed the refractive index measured below the gap by 3% on average, while Abbe numbers were about a quarter too high, and absorption near the edge was often only half the measured."}, "notes": ["The onsets share the error of HSE06's gap. In our tests on 150 semiconductors to which it gave 1 to 4 eV, HSE06 missed the measured gap by 0.3 eV on average, and was up to about 1 eV too narrow in ionic ones.", "The remaining notes are on the crystal's structure and ground state.", "The gap in r²SCAN is typically 20 to 30% too narrow, by our tests.", "With spin–orbit coupling a gap in r²SCAN is usually too narrow, so it needn't be nearer the real one than the gap without."], "caution": "Some of these results are doubtful; see the notes after them.", "values": {"refractive_index_at_long_wavelengths": 1.72, "electronic_permittivity": 2.96, "refractive_index_at_589_nm": 1.76, "abbe_number": 21, "onset_of_direct_absorption_at_1_per_μm_eV": 3.79, "onset_above_band_gap_eV": 0.03, "onset_of_direct_absorption_at_10_per_μm_eV": 4.72, "direct_absorption_at_589_nm_per_μm": 0, "efficiency_of_an_ideal_solar_cell_0.5_μm_thick_by_direct_absorption_percent": 0.3}, "structure": {"cell": {"a": 9.393}, "sites": [["Sr", "8c", 0.2075, 0.2075, 0.2075], ["Al", "12d", 0.25, 0.5, 0], ["O", "24g", 0.1563, 0.1563, 0.465], ["Te", "2a", 0, 0, 0]], "relaxed_in": "r²SCAN", "starting_structure": "a calculated one from the Materials Project"}, "ground_state": {"method": "r²SCAN", "program": "dft", "energy_above_hull_meV_per_atom": 0, "magnetic_order": "none"}, "notes_on_the_results": {"notes": ["Every transition is moved up by 0.48 eV, which makes the least direct gap 3.77 eV, as in HSE06. That is also its band gap, to within 0.02 eV.", "The transition across r²SCAN's least direct gap, at Γ, is allowed: its Kane energy 2|p|²/m is 3.1 eV, as a mean over polarisations. That is summed over the 3 transitions within about 0.03 eV of the lowest.", "Up to 11 eV, the mean ε₂, smoothed, has peaks of 1.5 at 5.0 eV, 6.6 at 5.6 eV and 3.5 at 9.8 eV.", "Spin–orbit coupling, which is left out, narrows the least direct gap by 0.20 eV, and may move the onsets by as much."]}, "run_times": {"this_property": ["HSE06 single point with band energies (23 atoms, 3×3×3 k-mesh, bands at 1 k-point): 54 s on 16 vCPUs (Intel Xeon).", "r²SCAN single point with independent-particle optics, 2 runs (23 atoms, 4×4×4 k-mesh): 18 s (1 k-point for the optics, 60 empty bands) and 3.0 min (102 empty bands) on 4 vCPUs (AMD EPYC).", "Together these used 28 vCPU-minutes."]}}